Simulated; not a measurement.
{"formula": "La2AgSn2", "space_group": "P4/mbm", "property": "orbital make-up of the electronic states", "method": {"name": "r²SCAN, with Löwdin's projections of the states", "program": "our DFT code", "known_error": "In our tests on 61 crystals, our DFT code and VASP agreed within 0.05 eV on a centre and 1 point on a share nine times in ten, but another choice of orbitals often changes a share by 10 to 60% of itself, and typically moves a centre by 0.1 eV, or by 0.3 for an early metal's d and 0.7 for a metal's p."}, "notes": ["Our DFT code projects the states on free atoms' orbitals, made orthogonal by Löwdin's method, and our own script averages over energy, so counts and shares are approximate.", "A shell's centre is the mean energy of the middle 80% of its filled states, over all its element's atoms, and its marks are the means around their 10% and 90% points. Its count includes its share of the bonds, so a formally empty shell has one too.", "Energies are from the Fermi level, and states are counted down to −12 eV, or −17 for La 5d, Sn 5s and Sn 5p. A shell may have gaps between its marks, so its centre is a mean and needn't be a level. Weight in a distant band can pull a mark far out, and the centre too.", "Densities of states are of both spins, and are converged to about 5%, except beside narrow peaks and in dips. Those at the Fermi level are averaged over about 0.1 eV, so beside a steep edge they take in its tail.", "The rest of the states lies in shells that aren't named, such as most elements' outer s, or in no orbital, as between the atoms. Most metals' empty p shells aren't projected on, so their neighbours' counts and shares take in part of that weight.", "The d shell of La is wide enough to take in part of the neighbours' states, so its weight in the filled states and at the Fermi level can be too high.", "The f shell of La is empty in the free atom, so its count is mixed in from other states, and its weight in the filled states and at the Fermi level depends much on the projection.", "These states are calculated without spin–orbit coupling, which would split Sn 5p."], "structure": {"cell": {"a": 7.769, "c": 4.839}, "sites": [["La", "4g", 0.1727, 0.6727, 0], ["Ag", "2b", 0, 0, 0.5], ["Sn", "4h", 0.3672, 0.8672, 0.5]], "relaxed_in": "r²SCAN", "starting_structure": "a calculated one from the Alexandria database"}, "values": {"filled_shells": {"La 5d": {"electrons_per_atom": 2.2, "centre_eV": -1.77, "lower_mark_eV": -6.0, "upper_mark_eV": -0.2}, "La 4f": {"electrons_per_atom": 0.1, "centre_eV": -1.32, "lower_mark_eV": -4.3, "upper_mark_eV": -0.2}, "Ag 4d": {"electrons_per_atom": 9.8, "centre_eV": -4.56, "lower_mark_eV": -4.8, "upper_mark_eV": -4.2}, "Sn 5s": {"electrons_per_atom": 1.4, "centre_eV": -7.27, "lower_mark_eV": -8.5, "upper_mark_eV": -4.1}, "Sn 5p": {"electrons_per_atom": 2.9, "centre_eV": -2.02, "lower_mark_eV": -4.6, "upper_mark_eV": -0.7}}, "states_at_the_fermi_level_per_eV_per_atom": 0.6, "mean_states_per_eV_per_atom_in_ranges_from_the_fermi_level": {"−1.5 to 0 eV": 0.7, "−0.3 to 0 eV": 0.62, "0 to 0.3 eV": 0.49, "0 to 1.5 eV": 0.63}, "shares_at_the_fermi_level_percent": {"La 5d": 62, "Sn 5p": 18, "La 4f": 4, "Ag 4d": 2, "Sn 5s": 1, "the rest": 13}, "states_at_the_fermi_level_per_eV_per_atom_of_its_element": {"La 5d": 0.94, "La 4f": 0.061, "Ag 4d": 0.068, "Sn 5s": 0.01, "Sn 5p": 0.26}}, "ground_state": {"method": "r²SCAN", "program": "our DFT code", "energy_above_hull_meV_per_atom": 123, "magnetic_order": "none"}, "notes_on_the_results": {"notes": ["Within 1.5 eV of the Fermi level the density of states, per eV and atom and averaged over about 0.1 eV, is highest (1.25) at the upper end of that range. Within 1.5 eV of the Fermi level it is lowest (0.35) at +0.85 eV."]}, "run_times": {"this_property": ["Our DFT code, r²SCAN single point with density of states (10 atoms, 200 k-points, 1,134-point k-mesh for the density of states): 33 s on 16 vCPUs (Intel Xeon)."]}}